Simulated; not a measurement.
{"material": "amorphous CaO on GaN", "family": "amorphous insulators on GaN and silicon carbide", "design": {"channel": "GaN", "host": "Ca", "guest": null, "share": 0.5, "nitrogen": 0}, "what": "one cell of amorphous CaO", "formula": "Ca56O56", "method": "Quenched from the melt with the learned potential PET-MAD, which also gave the vibrations, and relaxed with its cell in r²SCAN (our DFT code). The gap with vibrations is from one snapshot, so its difference from the gap at rest is noisy. A gap is at Γ. It passes over one filled level for every 20 anions, and up to as many empty ones that are spread over fewer than ten atoms. Our DFT code is version 0.2.0, and VASP is version 6.6.1, in our patched build r10. PET-MAD gives forces in two ways, as the gradient of its energy and by a quicker direct prediction, which needn't agree with it. This cell was quenched with the gradient, and the glasses in the method's own check against measurements with the direct forces. The optical permittivity is from r²SCAN in VASP.", "check_against_measurements": {"summary": "Barriers for holes were compared with 18 photoemission values from three groups, mostly of simple oxides on GaN. A change of insulator within one group's values was 0.63 eV off, against 1.03 eV for predicting no change, but among the metal oxides alone it was hardly better than predicting no change. Barriers for electrons failed the same check (1.6 eV off, no better than no change), and oxynitrides, the interface's own dipole and the other properties are unchecked.", "properties": {"barrier for holes": {"bar": "missed, with an error in a change of 0.63 eV, where 0.5 was allowed and predicting no change gives 1.03", "least_change_taken_as_resolved": "0.65 eV"}}, "failed": {"barrier for electrons": "an error in a change of 1.63 eV, against a bar of 0.50 and 1.60 for predicting no change"}}, "known_limit": "Against 12 measured cases on GaN and SiC, ten of this method's conduction edges were within about 0.8 eV, as often high as low. MgO's was about 3 eV too low, and that of an oxide of Al and Ti 1.5 eV too high. So a change in the barrier for electrons between insulators was no better than predicting none.", "caveats": ["By our own rule, a cell is partly crystallised if its cations' strongest Bragg peak is over half a perfect crystal's. Glassy ones have 0.15 to 0.4 of it, and some lie between.", "The hybrid's gaps of these glasses can miss those of real films by about 2 eV either way. Silica's is 9.9 eV against a measured 8.9 (Afanas'ev and Stesmans, 2000), and MgO's barriers on GaN are 2.3 eV for holes and 0.1 for electrons, against a measured 1.2 and 2.8 (Supardan and colleagues, 2019)."], "quench_ps": 13.8, "partly_crystallised": false, "density_g_cm3": 3.037, "optical_permittivity_zz": 3.402, "gap_ev": {"r2scan": 3.435, "hse06": 4.364, "dielectric_dependent_pbe0": 5.468, "dielectric_dependent_pbe0_with_vibrations": 5.112}, "cations": {"Ca": {"anions_around": 5.268, "median_bond_angstrom": 2.344}}, "largest_force_left_ev_angstrom": 0.014, "structure_from_learned_potential": {"lattice_angstrom": [[12.062, 0.0, 0.0], [0.0, 12.062, 0.0], [0.0, 0.0, 12.062]], "sites_fractional": [["O", 0.5986, 0.2238, 0.808], ["O", 0.4551, 0.1751, 0.5696], ["Ca", 0.9304, 0.0978, 0.8021], ["O", 0.2348, 0.8266, 0.0923], ["Ca", 0.4926, 0.6045, 0.8483], ["Ca", 0.2874, 0.2001, 0.6676], ["Ca", 0.5199, 0.3376, 0.6587], ["Ca", 0.8168, 0.6725, 0.512], ["O", 0.141, 0.3261, 0.9861], ["Ca", 0.3789, 0.0536, 0.4375], ["O", 0.8806, 0.2587, 0.7186], ["Ca", 0.1237, 0.971, 0.4382], ["Ca", 0.8742, 0.2028, 0.308], ["O", 0.1872, 0.1208, 0.5344], ["O", 0.9898, 0.7272, 0.0505], ["Ca", 0.3301, 0.8458, 0.7203], ["Ca", 0.7648, 0.5782, 0.7826], ["O", 0.8577, 0.5317, 0.6308], ["O", 0.1813, 0.8581, 0.8406], ["Ca", 0.1496, 0.6926, 0.1859], ["O", 0.9681, 0.0033, 0.1096], ["Ca", 0.1022, 0.7174, 0.4532], ["Ca", 0.2785, 0.4406, 0.9403], ["Ca", 0.9566, 0.4321, 0.3355], ["Ca", 0.8099, 0.3614, 0.5814], ["O", 0.1784, 0.5603, 0.8348], ["Ca", 0.3923, 0.5616, 0.1773], ["Ca", 0.0415, 0.8857, 0.9682], ["O", 0.7871, 0.3661, 0.2542], ["O", 0.6458, 0.6416, 0.4327], ["O", 0.2577, 0.3536, 0.319], ["O", 0.0322, 0.273, 0.2244], ["O", 0.7298, 0.7505, 0.6669], ["Ca", 0.2707, 0.4773, 0.6824], ["O", 0.4136, 0.2292, 0.0173], ["O", 0.8775, 0.9179, 0.8913], ["O", 0.247, 0.0465, 0.3064], ["O", 0.9524, 0.9912, 0.6423], ["O", 0.5073, 0.7129, 0.158], ["Ca", 0.8088, 0.7626, 0.0106], ["Ca", 0.8032, 0.0352, 0.0237], ["Ca", 0.2614, 0.5055, 0.4263], ["Ca", 0.2585, 0.1885, 0.9097], ["Ca", 0.3613, 0.76, 0.4729], ["O", 0.207, 0.0749, 0.0473], ["O", 0.7402, 0.0805, 0.3488], ["Ca", 0.025, 0.3282, 0.8351], ["O", 0.6621, 0.1308, 0.0939], ["Ca", 0.7643, 0.3022, 0.8704], ["O", 0.7242, 0.8787, 0.1354], ["Ca", 0.1348, 0.9635, 0.1853], ["Ca", 0.5511, 0.5758, 0.5746], ["Ca", 0.5435, 0.1002, 0.9632], ["O", 0.6541, 0.6856, 0.9181], ["O", 0.6178, 0.9555, 0.8591], ["O", 0.4167, 0.7762, 0.8772], ["O", 0.1235, 0.3647, 0.6683], ["Ca", 0.3838, 0.8407, 0.2172], ["Ca", 0.541, 0.0722, 0.7161], ["O", 0.4728, 0.7486, 0.6248], ["Ca", 0.9225, 0.6749, 0.2375], ["Ca", 0.608, 0.0214, 0.2303], ["O", 0.671, 0.0022, 0.5931], ["Ca", 0.6606, 0.7454, 0.2695], ["O", 0.2821, 0.6661, 0.3246], ["O", 0.3603, 0.3455, 0.7866], ["O", 0.4548, 0.9734, 0.0961], ["Ca", 0.1524, 0.3984, 0.1627], ["O", 0.6733, 0.3931, 0.015], ["O", 0.8984, 0.4757, 0.898], ["O", 0.8923, 0.1973, 0.9535], ["Ca", 0.0392, 0.1761, 0.0648], ["Ca", 0.3124, 0.9454, 0.9586], ["O", 0.4039, 0.4601, 0.5383], ["O", 0.9819, 0.0581, 0.3709], ["Ca", 0.5853, 0.7998, 0.7722], ["O", 0.9608, 0.6067, 0.4061], ["O", 0.3515, 0.0395, 0.7804], ["Ca", 0.6121, 0.5614, 0.0719], ["Ca", 0.671, 0.4746, 0.3488], ["Ca", 0.0422, 0.5615, 0.9805], ["Ca", 0.6229, 0.2922, 0.1673], ["Ca", 0.1385, 0.2069, 0.3616], ["Ca", 0.8431, 0.441, 0.0919], ["Ca", 0.8838, 0.9339, 0.2636], ["O", 0.4442, 0.5145, 0.9908], ["O", 0.2258, 0.8607, 0.5529], ["O", 0.0567, 0.8231, 0.3004], ["Ca", 0.0301, 0.2155, 0.6008], ["Ca", 0.3568, 0.133, 0.1668], ["O", 0.4752, 0.886, 0.3836], ["O", 0.7616, 0.6197, 0.1662], ["Ca", 0.5586, 0.8334, 0.0174], ["O", 0.636, 0.3501, 0.496], ["O", 0.5966, 0.4958, 0.7396], ["Ca", 0.6206, 0.1594, 0.466], ["Ca", 0.4414, 0.3325, 0.3865], ["Ca", 0.6209, 0.8396, 0.5073], ["Ca", 0.0387, 0.5302, 0.6631], ["O", 0.7887, 0.8333, 0.3995], ["O", 0.5216, 0.4407, 0.2498], ["Ca", 0.5104, 0.35, 0.9167], ["Ca", 0.8389, 0.0007, 0.4899], ["O", 0.1086, 0.1472, 0.7859], ["O", 0.1793, 0.5945, 0.5612], ["Ca", 0.2513, 0.7048, 0.9391], ["Ca", 0.1343, 0.9806, 0.6985], ["Ca", 0.7947, 0.9113, 0.7274], ["O", 0.006, 0.5192, 0.1717], ["O", 0.9402, 0.2984, 0.4617], ["O", 0.2256, 0.5606, 0.0787], ["O", 0.4908, 0.1611, 0.3149]]}, "structure_after_r2scan": {"lattice_angstrom": [[11.851, 0.042, -0.088], [0.042, 12.154, -0.065], [-0.088, -0.065, 11.923]], "sites_fractional": [["O", 0.5918, 0.2258, 0.8133], ["O", 0.4538, 0.1655, 0.5819], ["Ca", 0.9232, 0.0888, 0.7876], ["O", 0.2225, 0.8339, 0.0966], ["Ca", 0.5129, 0.6493, 0.8155], ["Ca", 0.2847, 0.2482, 0.643], ["Ca", 0.517, 0.3265, 0.6671], ["Ca", 0.8143, 0.6664, 0.502], ["O", 0.137, 0.3442, 0.9763], ["Ca", 0.3699, 0.0502, 0.448], ["O", 0.8673, 0.2433, 0.6932], ["Ca", 0.1063, 0.971, 0.4598], ["Ca", 0.851, 0.1789, 0.2636], ["O", 0.1946, 0.1231, 0.5327], ["O", 0.9847, 0.7241, 0.0533], ["Ca", 0.2684, 0.7504, 0.7361], ["Ca", 0.7816, 0.5743, 0.769], ["O", 0.8259, 0.5065, 0.599], ["O", 0.1501, 0.8716, 0.8226], ["Ca", 0.1425, 0.6974, 0.1886], ["O", 0.9522, 0.0052, 0.1017], ["Ca", 0.1043, 0.715, 0.4501], ["Ca", 0.2939, 0.4518, 0.9538], ["Ca", 0.945, 0.4177, 0.3106], ["Ca", 0.7991, 0.3383, 0.5474], ["O", 0.2207, 0.5987, 0.8534], ["Ca", 0.3934, 0.5737, 0.2143], ["Ca", 0.0524, 0.8823, 0.9813], ["O", 0.7771, 0.3548, 0.2552], ["O", 0.6263, 0.6449, 0.4425], ["O", 0.2458, 0.3453, 0.3213], ["O", 0.0141, 0.2691, 0.2015], ["O", 0.8258, 0.7432, 0.6753], ["Ca", 0.2597, 0.4904, 0.7004], ["O", 0.4235, 0.2632, 0.0379], ["O", 0.8858, 0.9108, 0.8699], ["O", 0.253, 0.03, 0.306], ["O", 0.9841, 0.9916, 0.6225], ["O", 0.4808, 0.7286, 0.152], ["Ca", 0.8147, 0.7872, 0.0098], ["Ca", 0.7897, 0.0444, 0.0085], ["Ca", 0.2399, 0.4914, 0.4395], ["Ca", 0.2682, 0.2063, 0.9072], ["Ca", 0.3584, 0.7548, 0.4826], ["O", 0.2053, 0.0842, 0.0507], ["O", 0.7389, 0.0758, 0.3699], ["Ca", 0.0232, 0.3298, 0.8213], ["O", 0.679, 0.1439, 0.1185], ["Ca", 0.758, 0.3108, 0.8407], ["O", 0.7171, 0.8803, 0.144], ["Ca", 0.1157, 0.9744, 0.1993], ["Ca", 0.5427, 0.5399, 0.5685], ["Ca", 0.5406, 0.1243, 0.9773], ["O", 0.6758, 0.7094, 0.9069], ["O", 0.633, 0.9812, 0.8965], ["O", 0.4088, 0.7987, 0.8814], ["O", 0.1253, 0.3637, 0.6609], ["Ca", 0.3709, 0.8728, 0.2223], ["Ca", 0.5282, 0.0641, 0.7334], ["O", 0.4492, 0.6939, 0.6358], ["Ca", 0.9119, 0.6573, 0.2282], ["Ca", 0.6055, 0.0275, 0.2361], ["O", 0.6614, 0.9717, 0.6212], ["Ca", 0.6381, 0.7554, 0.2748], ["O", 0.2663, 0.6554, 0.3452], ["O", 0.3534, 0.3499, 0.7958], ["O", 0.4527, 0.9921, 0.0996], ["Ca", 0.1506, 0.3962, 0.1589], ["O", 0.6774, 0.4004, 0.0103], ["O", 0.9022, 0.47, 0.8835], ["O", 0.8814, 0.2069, 0.9402], ["Ca", 0.0404, 0.1733, 0.0407], ["Ca", 0.3067, 0.9492, 0.9516], ["O", 0.3775, 0.4261, 0.551], ["O", 0.9872, 0.0612, 0.3514], ["Ca", 0.7191, 0.8664, 0.7762], ["O", 0.9681, 0.5879, 0.4031], ["O", 0.3505, 0.0667, 0.8105], ["Ca", 0.626, 0.5781, 0.0512], ["Ca", 0.6716, 0.4891, 0.3362], ["Ca", 0.0483, 0.5635, 0.9725], ["Ca", 0.6022, 0.3085, 0.1591], ["Ca", 0.1176, 0.2071, 0.3568], ["Ca", 0.8593, 0.3875, 0.0673], ["Ca", 0.8733, 0.9249, 0.2703], ["O", 0.4563, 0.5491, 0.969], ["O", 0.2159, 0.8503, 0.5623], ["O", 0.0411, 0.8192, 0.3026], ["Ca", 0.03, 0.2022, 0.5983], ["Ca", 0.3477, 0.1423, 0.1734], ["O", 0.4719, 0.8816, 0.3942], ["O", 0.7355, 0.6161, 0.2024], ["Ca", 0.5548, 0.8514, 0.0085], ["O", 0.6149, 0.3472, 0.496], ["O", 0.6019, 0.4864, 0.7474], ["Ca", 0.6077, 0.1574, 0.4713], ["Ca", 0.4348, 0.3283, 0.3894], ["Ca", 0.6064, 0.8246, 0.5179], ["Ca", 0.0102, 0.4836, 0.5708], ["O", 0.775, 0.8309, 0.4088], ["O", 0.5103, 0.4425, 0.2635], ["Ca", 0.5177, 0.3791, 0.9059], ["Ca", 0.82, 0.9836, 0.5126], ["O", 0.1011, 0.1557, 0.7894], ["O", 0.1648, 0.599, 0.5791], ["Ca", 0.3238, 0.6905, 0.9979], ["Ca", 0.193, 0.0111, 0.7063], ["Ca", 0.9847, 0.8346, 0.7216], ["O", 0.9941, 0.5084, 0.1517], ["O", 0.9755, 0.3182, 0.4612], ["O", 0.236, 0.5563, 0.1037], ["O", 0.4833, 0.1564, 0.3236]]}, "run_times": ["r²SCAN and HSE06 on the channel's crystal in our DFT code (4 atoms): 11 s on 16 vCPUs (Intel Xeon).", "melt and quench of the insulator on the channel with PET-MAD, 10 runs (295 atoms): 620 to 1,533 s each on 16 vCPUs (AMD EPYC, Intel Xeon).", "r²SCAN relaxation of the stack in our DFT code, 10 runs (385 atoms): 475 to 1,328 s each on 16 vCPUs (AMD EPYC, Intel Xeon).", "melt, quench and vibrations of the glass with PET-MAD, on its energy's gradient, 6 runs (112 atoms): 2,857 to 2,943 s each on 4 vCPUs (AMD EPYC).", "r²SCAN relaxation of the glass in our DFT code, 6 runs (112 atoms): 102 to 581 s each on 16 vCPUs (AMD EPYC, Intel Xeon).", "levels of the glass in our DFT code, once with HSE06 and twice with dielectric-dependent PBE0, 6 runs (112 atoms): 280 to 497 s each on 16 vCPUs (AMD EPYC)."]}